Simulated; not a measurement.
{"formula": "Gd4Ni13C4", "space_group": "Cmmm", "property": "orbital make-up of the electronic states", "method": {"name": "r²SCAN, with Löwdin's projections of the states", "program": "our DFT code", "known_error": "In our tests on 61 crystals, our DFT code and VASP agreed within 0.05 eV on a centre and 1 point on a share nine times in ten, but another choice of orbitals often changes a share by 10 to 60% of itself, and typically moves a centre by 0.1 eV, or by 0.3 for an early metal's d and 0.7 for a metal's p."}, "notes": ["Our DFT code projects the states on free atoms' orbitals, made orthogonal by Löwdin's method, and our own script averages over energy, so counts and shares are approximate.", "A shell's centre is the mean energy of the middle 80% of its filled states, over all its element's atoms, and its marks are the means around their 10% and 90% points. Its count includes its share of the bonds, so a formally empty shell has one too.", "r²SCAN puts Gd's filled 4f states about 3 eV too high, and its empty ones too low.", "Energies are from the Fermi level, and states are counted down to −12 eV, or −17 for Gd 5d and C 2p. A shell may have gaps between its marks, so its centre is a mean and needn't be a level. Weight in a distant band can pull a mark far out, and the centre too.", "Densities of states are of both spins, and are converged to about 5%, except beside narrow peaks and in dips. Those at the Fermi level are averaged over about 0.1 eV, so beside a steep edge they take in its tail.", "The rest of the states lies in shells that aren't named, such as most elements' outer s, or in no orbital, as between the atoms. Most metals' empty p shells aren't projected on, so their neighbours' counts and shares take in part of that weight.", "The d shell of Gd is wide enough to take in part of the neighbours' states, so its weight in the filled states and at the Fermi level can be too high.", "These states are calculated without spin–orbit coupling, which would split Gd 4f.", "The remaining notes are on the crystal's structure and ground state.", "r²SCAN can give a metal moments that are too large, or that the real one lacks, and can choose the wrong order."], "caution": "The crystal's structure or ground state is in some doubt; see the notes after the results.", "structure": {"cell": {"a": 11.706, "b": 11.92, "c": 3.865}, "sites": [["Gd", "4g", 0.1531, 0, 0], ["Gd", "4i", 0, 0.311, 0], ["Ni", "2c", 0.5, 0, 0.5], ["Ni", "4e", 0.25, 0.25, 0], ["Ni", "4g", 0.3778, 0, 0], ["Ni", "8q", 0.1082, 0.1766, 0.5], ["Ni", "8q", 0.1815, 0.3916, 0.5], ["C", "4f", 0.25, 0.25, 0.5], ["C", "4j", 0, 0.057, 0.5]], "relaxed_in": "r²SCAN", "starting_structure": "a calculated one from the Materials Project"}, "values": {"filled_shells": {"Gd 5d": {"electrons_per_atom": 2.3, "centre_eV": -2.93, "lower_mark_eV": -6.2, "upper_mark_eV": -0.8}, "Gd 4f": {"electrons_per_atom": 7.1, "centre_eV": -4.88, "lower_mark_eV": -5.1, "upper_mark_eV": -4.7}, "Ni 3d": {"electrons_per_atom": 8.8, "centre_eV": -2.14, "lower_mark_eV": -3.8, "upper_mark_eV": -0.9}, "C 2p": {"electrons_per_atom": 3.4, "centre_eV": -5.49, "lower_mark_eV": -7.8, "upper_mark_eV": -1.9}}, "states_at_the_fermi_level_per_eV_per_atom": 0.4, "mean_states_per_eV_per_atom_in_ranges_from_the_fermi_level": {"−1.5 to 0 eV": 1.22, "−0.3 to 0 eV": 0.49, "0 to 0.3 eV": 0.5, "0 to 1.5 eV": 0.45}, "shares_at_the_fermi_level_percent": {"Ni 3d": 67, "Gd 5d": 10, "C 2p": 10, "Gd 4f": 1, "the rest": 13}, "states_at_the_fermi_level_per_eV_per_atom_of_its_element": {"Gd 5d": 0.21, "Gd 4f": 0.014, "Ni 3d": 0.43, "C 2p": 0.2}}, "ground_state": {"method": "r²SCAN", "program": "our DFT code", "energy_above_hull_meV_per_atom": 10, "magnetic_order": "ferrimagnetic", "kind_of_order_is_decided_in_this_method": false}, "notes_on_the_results": {"notes": ["Within 1.5 eV of the Fermi level the density of states, per eV and atom and averaged over about 0.1 eV, is highest (2.23) at −1.45 eV. Within 1.5 eV of the Fermi level it is lowest (0.35) at +0.60 eV.", "The remaining notes are on the crystal's structure and ground state.", "The magnetic order is undecided, since the lowest states are too close to rank with confidence."]}, "run_times": {"this_property": ["Our DFT code, r²SCAN single point with density of states (21 atoms, 225 k-points, 1,088-point k-mesh for the density of states, spin-polarised): 3.2 min on 16 vCPUs (AMD EPYC)."]}}